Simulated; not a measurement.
{"formula": "BaMnV2O8", "space_group": "P-3", "property": "effective masses", "method": {"name": "r²SCAN+U without spin–orbit coupling or phonons, as the bare bands' conductivity masses, averaged over each edge's carriers at 300 K", "program": "The DFT code and BoltzTraP2 26.3.1"}, "notes": ["A carrier's mass is the harmonic mean over directions.", "The distance to the next band is the least at one k-point, among the states within 0.1 eV of the edge.", "A density-of-states mass is that of one band with both spins which would hold as many carriers.", "The moments are held in their order, which a real crystal may have lost at 300 K. Another order, even of nearly the same energy, can halve or double a heavy mass.", "Values are capped at 50 mₑ. A heavier mass is only rough, and the interpolation's noise can make it far too light.", "These masses can depend strongly on the U, and with the same U two codes differed by a quarter in one of our tests. Real carriers in such a crystal may hop as small polarons, which are left out.", "Coordinates of k are in the reciprocal axes of the conventional cell.", "The remaining notes are on the crystal's structure and ground state.", "In our tests on oxides, the gap in r²SCAN with a U missed measured ones by 0.5 eV on average, and was about as often too wide as too narrow.", "r²SCAN+U can choose the wrong magnetic order, or give one to a crystal that really has none."], "caution": "Some of these results are doubtful; see the notes after them.", "structure": {"cell": {"a": 5.183, "c": 7.239}, "sites": [["Ba", "1a", 0, 0, 0], ["Mn", "1b", 0, 0, 0.5], ["V", "2d", "1/3", "2/3", 0.2813], ["O", "2d", "1/3", "2/3", 0.0528], ["O", "6g", 0.0571, 0.3134, 0.344]], "relaxed_in": "r²SCAN+U (U = 1.7 eV on Mn and 1 eV on V)", "starting_structure": "a calculated one from the Alexandria database"}, "values": {"electron_mass_mₑ": 13, "electron_masses_by_direction_mₑ": {"in the ab plane": 9.2, "along c": "over 50"}, "electron_density_of_states_mass_mₑ": 14, "effective_density_of_conduction_states_at_300_K_per_cm3": 1.3e+21, "conduction_bottom_at": "near k = (0.3, −0.13, 0.26)", "distance_to_the_next_conduction_band_of_its_spin_eV": 0.0, "distance_to_the_conduction_bottom_of_the_other_spin_eV": 0.39, "hole_mass_mₑ": 5.1, "hole_masses_by_direction_mₑ": {"in the ab plane": 7.1, "along c": 3.3}, "hole_density_of_states_mass_mₑ": 11, "effective_density_of_valence_states_at_300_K_per_cm3": 9.8e+20, "valence_top_at": "M", "distance_to_the_next_valence_band_of_its_spin_eV": 0.01, "distance_to_the_valence_top_of_the_other_spin_eV": 0.02}, "ground_state": {"method": "r²SCAN+U", "program": "dft", "energy_above_hull_meV_per_atom": 5, "magnetic_order": "ferromagnetic", "kind_of_order_is_decided_in_this_method": false}, "notes_on_the_results": {"notes": ["Electrons, whose edge lies at a point near k = (0.3, −0.13, 0.26): 9.15 mₑ in the ab plane and 69 along c, with a harmonic mean of 12.9. Their density-of-states mass, that of one band with both spins which would hold as many carriers as all their valleys do, is 13.7 mₑ. At the edge's own wavevector, the next band of its spin lies 0.17 eV higher. Among the states within 0.1 eV of the edge, that vertical distance falls to zero. The other spin's edge lies about 0.39 eV higher.", "The remaining notes are on the crystal's structure and ground state.", "The magnetic order is undecided, since the lowest states are too close to rank with confidence."], "on_the_method": {"known_error": "We have no test on magnets or on bands as narrow as its electrons' and holes', whose masses depend strongly on the functional and the U, and whose real carriers often hop as small polarons."}}, "run_times": {"this_property": ["r²SCAN+U single point with band energies, 6 runs (12 atoms, 288 k-points, spin-polarised): from 11 s (bands at 2 k-points) to 36 s (bands at 320 k-points) on 16 vCPUs (AMD EPYC), summing to 2.4 min.", "BoltzTraP2, band interpolation and Boltzmann transport (12 atoms, 14 bands, 532 irreducible k-points): 21 s on 4 vCPUs (Intel Xeon).", "Together these used 40 vCPU-minutes."]}}